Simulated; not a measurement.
{"formula": "SrCaCuO2Cl2", "space_group": "I4mm", "property": "refractive index and optical absorption", "method": {"name": "r²SCAN by independent particles, moved to HSE06's gap, without excitons, local fields, phonons or spin–orbit coupling", "program": "dft", "known_error": "We have no test on magnets, and in our tests on 54 other crystals with direct gaps over 1.2 eV, it missed the refractive index measured below the gap by 3% on average."}, "notes": ["The onsets share the error of HSE06's gap. In our tests on nine magnetic oxides of copper, HSE06's gap was always wider than the measured one, by 1.4 eV on average.", "The remaining notes are on the crystal's structure and ground state.", "r²SCAN can choose the wrong magnetic order, or give one to a crystal that really has none."], "caution": "Some of these results are doubtful; see the notes after them.", "values": {"refractive_index_at_long_wavelengths": 1.96, "electronic_permittivity": 3.83, "refractive_index_at_589_nm": 2.04, "refractive_index_at_589_nm_by_polarisation": {"across c": 2.14, "along c": 1.81}, "birefringence_at_long_wavelengths": 0.241, "birefringence_at_589_nm": 0.326, "abbe_number": 14, "onset_of_direct_absorption_at_1_per_μm_eV": 3.69, "onset_above_band_gap_eV": 0.78, "onset_of_direct_absorption_at_10_per_μm_eV": 3.76, "direct_absorption_at_589_nm_per_μm": 0, "efficiency_of_an_ideal_solar_cell_0.5_μm_thick_by_direct_absorption_percent": 0.4}, "structure": {"cell": {"a": 3.901, "c": 15.577}, "sites": [["Sr", "2a", 0, 0, 0], ["Ca", "2a", 0, 0, 0.2083], ["Cu", "2a", 0, 0, 0.6126], ["O", "4b", 0, 0.5, 0.1126], ["Cl", "2a", 0, 0, 0.4249], ["Cl", "2a", 0, 0, 0.7877]], "relaxed_in": "r²SCAN", "starting_structure": "a calculated one from the Open Quantum Materials Database"}, "ground_state": {"method": "r²SCAN", "program": "dft", "energy_above_hull_meV_per_atom": 14, "magnetic_order": "antiferromagnetic"}, "notes_on_the_results": {"notes": ["Every transition is moved up by 2.45 eV, which makes the least direct gap 3.69 eV, as in HSE06. The band gap in HSE06 is 2.90 eV, and without phonons nothing is absorbed between the two.", "The transition across r²SCAN's least direct gap is forbidden or nearly so: its Kane energy 2|p|²/m is under 0.01 eV. No transition at that point up to 3.0 eV higher has a mean Kane energy of 1 eV. But absorption is strong just above that gap, so the transition across the least direct gap doesn't describe the edge.", "Some polarisation reaches 1 per μm at 3.69 eV, and at 5.48 eV all of them do, a spread of 1.80 eV. By axis, it is first reached at 3.69 eV across c and 5.48 eV along c.", "Up to 11 eV, the mean ε₂, smoothed by 0.1 eV, has 5 peaks, of which the lowest in energy and the most prominent are 8.2 at 3.9 eV, 2.0 at 4.8 eV, 0.80 at 5.9 eV and 5.1 at 10.6 eV.", "Sunlight (AM1.5G) offers 2.4 mA/cm² above the band gap of 2.90 eV, of which a film 500 nm thick on a mirror, with no reflection at its front, absorbs 0.2 by direct transitions. With only the radiative loss of a perfect absorber with that gap, a film's efficiency would be 0.4%. With so indirect a gap a real film also absorbs with a phonon's help, as silicon does, and could be far more efficient. That is as uncertain as the absorption near the edge.", "The shift exceeds the gap that it corrects, so the strength of the absorption near the edge is uncertain. Where that absorption is strong, the index is uncertain too, even at long wavelengths. In a magnet one shift for all transitions is crude, and those within an ion's own shell, which colour many such crystals, are missing.", "The remaining notes are on the crystal's structure and ground state.", "Without a U, the gap in r²SCAN of a compound with moments on an open d shell can be several times too narrow."]}, "run_times": {"this_property": ["HSE06 single point with band energies (14 atoms, 36 k-points, bands at 5 k-points, spin-polarised): 58 s on 16 vCPUs (Intel Xeon).", "r²SCAN single point with independent-particle optics (14 atoms, 200 k-points, 100-point k-mesh for the optics, 134 bands, k·p interpolation between the k-points, spin-polarised): 63 s on 16 vCPUs (Intel Xeon).", "r²SCAN single point with independent-particle optics (14 atoms, 200 k-points, 1 k-point for the optics, 40 empty bands, spin-polarised): 25 s on 16 vCPUs (AMD EPYC).", "Together these used 39 vCPU-minutes."]}}